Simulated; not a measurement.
{"formula": "SiSe2", "space_group": "I-42d", "property": "dielectric response", "method": {"name": "r²SCAN perturbation theory for the field, and r²SCAN+rVV10 finite displacements for the vibrations, at 0 K", "program": "dft", "known_error": "In our tests against measurements, in r²SCAN, electronic permittivities of main-group and closed-shell compounds were typically 4% too high (65 crystals), and static ones under 20 were 4% off (85, mostly measured at room temperature)."}, "notes": ["The indices and the reflectance, at normal incidence, hold well below the gap and above the vibrations, and the polarisability is by Clausius and Mossotti's relation. A single permittivity is a mean over directions, and the single index and the reflectance follow from the mean electronic permittivity. The principal indices are listed lowest first, and the birefringence is their spread.", "Tensors have x along a and y in the plane of a and b, and a Born tensor is that of the atom at its site's listed position, with a row for each direction of the field.", "The listed frequencies are harmonic, at Γ and transverse, with each degenerate set given once. Stability away from Γ wasn't calculated.", "The static permittivity is for a cell that keeps its shape, so it leaves out any part from a piezoelectric strain.", "The remaining notes are on the crystal's structure and ground state.", "The gap in r²SCAN+rVV10 is typically 20 to 30% too narrow, by our tests."], "structure": {"cell": {"a": 5.784, "c": 9.17}, "sites": [["Si", "4a", 0, 0, 0], ["Se", "8d", 0.2334, 0.25, 0.125]], "relaxed_in": "r²SCAN+rVV10", "starting_structure": "a calculated one from the Alexandria database"}, "values": {"static_permittivity": 8.1, "electronic_permittivity": 5.98, "ionic_permittivity": 2.12, "refractive_index": 2.45, "principal_refractive_indices": [2.437, 2.437, 2.46], "birefringence": 0.023, "reflectance_below_the_gap": 0.176, "electronic_polarisability_Å3_per_formula_unit": 11.4, "static_permittivity_tensor": [[7.85, 0, 0], [0, 7.85, 0], [0, 0, 8.61]], "electronic_permittivity_tensor": [[5.94, 0, 0], [0, 5.94, 0], [0, 0, 6.05]], "born_charges_e": [{"site": "Si", "mean": 2.79, "tensor": [[2.79, -1.12, 0], [1.12, 2.79, 0], [0, 0, 2.79]]}, {"site": "Se", "mean": -1.4, "tensor": [[-0.94, 0, 0], [0, -1.85, -0.69], [0, -0.65, -1.39]]}], "infrared_active_frequencies_cm-1": [75, 132, 151, 344, 391, 450], "permittivity_that_each_adds": [0.23, 0.28, 0.03, 0.57, 0.87, 0.14], "other_optical_frequencies_cm-1": [105, 185, 189, 229, 401], "highest_polar_longitudinal_frequency_cm-1": 467}, "measured": ["Measured on SiSe2 (bulk chain structure of edge-sharing tetrahedra, Ibam): highest zone-centre phonon 515 cm⁻¹ (Raman)."], "ground_state": {"method": "r²SCAN+rVV10", "program": "dft", "energy_above_hull_meV_per_atom": 0, "magnetic_order": "none"}, "notes_on_the_results": {"notes": ["Of the 2.12 that the ions add to the mean permittivity, 0.87 comes from the vibration at 391 cm⁻¹ (kinetic energy 80% Si and 20% Se), 0.57 from that at 344 cm⁻¹ (69% Si and 31% Se) and 0.28 from that at 132 cm⁻¹ (84% Se and 16% Si). The lowest vibration that adds 0.1 or more is at 75 cm⁻¹ (97% Se), and adds 0.23. The polar vibrations' mean frequency, weighted by what each adds and taken over inverse squares, is 174 cm⁻¹.", "The lowest optical vibration's kinetic energy is 97% Se, and the highest one's 85% Si and 15% Se."]}, "run_times": {"this_property": ["r²SCAN+rVV10 finite-difference Γ-point phonons with their ground state (6 atoms, 5×5×5 k-mesh): 29 s on 16 vCPUs (Intel Xeon).", "r²SCAN DFPT permittivity and Born charges with their ground state (6 atoms, 5×5×5 k-mesh, further k-points of its own for the field's response): 22 s on 4 vCPUs (Intel Xeon).", "Together these used 9.2 vCPU-minutes."]}}